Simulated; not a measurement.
{"formula": "Eu2Te4O11", "space_group": "C2/c", "property": "magnetic ground state among collinear orders", "method": {"name": "r²SCAN", "program": "dft", "known_error": "On compounds whose moments are Eu's in our tests, it told rightly whether a magnet has a net moment or is an antiferromagnet in 40 of 65, gave a net moment to 25 of the 51 antiferromagnets, and gave moments to all 6 that have no magnetic order. Its competing phases and elements may have used any of our builds. Put on one zero, their energies agreed within 0.13 meV per atom in nine of ten, but about one magnetic run in fifty ended in another state."}, "notes": ["The moments are spins alone, and a site's is that within a sphere whose radius is about 0.4 of its atom's shortest bond.", "A label such as O5 counts that element's sites, in the structure's order.", "The values with spin–orbit coupling rest on a further run, with no atom moved and the spins started along c. All the others leave it out.", "r²SCAN puts Eu's filled 4f levels too high, which narrows the gap of a compound of divalent Eu or closes it, and its volume can be 5% too small. It also binds trivalent Eu too weakly, by about 0.6 eV for each Eu atom beyond its usual error, in our test against measurement.", "Beside the open 4f shell of trivalent Ce, Eu or Yb, the gap in r²SCAN usually opens at the 4f levels, and was 4 to 8 times too narrow in our tests on five oxides."], "caution": "Some of these results are doubtful; see the notes after them.", "structure": {"cell": {"a": 12.555, "b": 5.208, "c": 16.286, "beta": 105.61}, "sites": [["Eu", "8f", 0.1189, 0.2462, 0.0373], ["Te", "8f", 0.1193, 0.2222, 0.6998], ["Te", "8f", 0.1312, 0.2214, 0.3745], ["O", "4e", 0, 0.6486, 0.25], ["O", "8f", 0.023, 0.0866, 0.5988], ["O", "8f", 0.0715, 0.3873, 0.4537], ["O", "8f", 0.1473, 0.4495, 0.1694], ["O", "8f", 0.2087, 0.0386, 0.9463], ["O", "8f", 0.2461, 0.0657, 0.6263]], "relaxed_in": "r²SCAN", "starting_structure": "a measured one from the Crystallography Open Database"}, "values": {"magnetic_order": "ferromagnetic", "kind_of_order_is_decided_in_this_method": false, "net_moment_μB_per_formula_unit": 12.0, "magnetisation_T": 0.55, "site_moments_μB": {"Eu": 5.97, "O5": -0.04}, "with_spin_orbit": {"sizes_of_spin_moments_μB": {"Eu": 5.93}, "net_spin_moment_μB_per_formula_unit": 11.95}, "without_it_on_the_same_k_points": {"sizes_of_spin_moments_μB": {"Eu": 5.97}, "net_spin_moment_μB_per_formula_unit": 12.0}, "list_of_orders": [{"order": "spins opposed in none of the Eu–Eu pairs at 3.80 Å, all at 3.88 Å and none at 7.30 Å", "energy_meV_per_magnetic_atom": -0.1}, {"order": "parallel spins", "energy_meV_per_magnetic_atom": 0}, {"order": "spins opposed in none of the Eu–Eu pairs at 3.80 Å, all at 3.88 Å and all at 7.30 Å", "energy_meV_per_magnetic_atom": 0.1}, {"order": "spins opposed in none of the Eu–Eu pairs at 3.80 Å, none at 3.88 Å and all at 7.30 Å", "energy_meV_per_magnetic_atom": 0.2}, {"order": "spins opposed in all of the Eu–Eu pairs at 3.80 Å, all at 3.88 Å and none at 7.30 Å", "energy_meV_per_magnetic_atom": 0.6}]}, "ground_state": {"method": "r²SCAN", "program": "dft", "energy_above_hull_meV_per_atom": 0}, "notes_on_the_results": {"notes": ["By their coarse meshes of k-points, the list's energies can be several meV off.", "The lowest orders that were compared lie within 1 meV per magnetic atom of each other, so in this method the crystal would order only below about 10 K, if at all, unless other pairs of spins couple more strongly.", "Its Eu has a moment of about 6 μB, which marks it as trivalent, or nearly so. The real trivalent ion has no moment in its ground state, since its orbital moment, which is left out here, cancels its spin. r²SCAN also puts its one empty majority-spin 4f level at or just above the Fermi level, which closes any real gap or makes it far too narrow.", "The magnetic order is undecided, since the lowest states are too close to rank with confidence. One of them has opposed spins and no net moment, and the values are for another.", "No state is clearly lower than this one, of those found from 13 collinear starts. The list's distances and energies, per Eu, are from rougher runs with fewer k-points, on the structure relaxed from parallel spins. With the full k-points, and relaxed only where that promised a gain, the best other state lies 0.1 meV per Eu lower. That is so slight that parallel spins are shown by convention. The gap depends on the order: in r²SCAN and on the same k-points, another state, with opposed spins and no net moment, has a gap that is 0.06 eV wider. The list leaves out further states, from +0.4 up.", "The ground state's band edges weren't searched for again with spin–orbit coupling, so its gap with that may be too wide."]}}